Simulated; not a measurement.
{"formula": "MoO2F2", "space_group": "Cmcm", "property": "dielectric response", "method": {"name": "r²SCAN perturbation theory for the field, and r²SCAN+rVV10 finite displacements for the vibrations, at 0 K", "program": "dft", "known_error": "In our tests against measurements, in r²SCAN, electronic permittivities under 5, in transition metals' compounds, were typically 10% off (4 crystals), and static ones under 20 were 4% off (85, mostly measured at room temperature)."}, "notes": ["The indices and the reflectance, at normal incidence, hold well below the gap and above the vibrations, and the polarisability is by Clausius and Mossotti's relation. A single permittivity is a mean over directions, and the single index and the reflectance follow from the mean electronic permittivity. The principal indices are listed lowest first, and the birefringence is their spread.", "Tensors have x along a and y in the plane of a and b, and a Born tensor is that of the atom at its site's listed position, with a row for each direction of the field.", "The listed frequencies are harmonic, at Γ and transverse, with each degenerate set given once. Stability away from Γ wasn't calculated.", "The remaining notes are on the crystal's structure and ground state.", "In a wide-gap oxide of Ti, V, Nb, Ta, Mo or W, the gap in r²SCAN+rVV10 is typically 0 to 15% below the measured edge of absorption, by our tests."], "values": {"static_permittivity": 6.3, "electronic_permittivity": 3.55, "ionic_permittivity": 2.75, "refractive_index": 1.88, "principal_refractive_indices": [1.704, 1.88, 2.055], "birefringence": 0.35, "reflectance_below_the_gap": 0.094, "electronic_polarisability_Å3_per_formula_unit": 6.93, "static_permittivity_tensor": [[8.29, 0, 0], [0, 6.17, 0], [0, 0, 4.45]], "electronic_permittivity_tensor": [[4.22, 0, 0], [0, 3.53, 0], [0, 0, 2.9]], "born_charges_e": [{"site": "Mo", "mean": 5.79, "tensor": [[7.2, 0, 0], [0, 5.44, 0], [0, 0, 4.71]]}, {"site": "O", "mean": -1.87, "tensor": [[-3.04, 1.95, 0], [1.51, -2.0, 0], [0, 0, -0.58]]}, {"site": "F", "mean": -1.02, "tensor": [[-0.56, 0, 0], [0, -0.73, 0.37], [0, 0.3, -1.78]]}], "infrared_active_frequencies_cm-1": [195, 199, 231, 306, 350, 363, 652, 668, 805, 904], "permittivity_that_each_adds": [0.13, 0.04, 0.31, 0.41, 0.24, 0.16, 0.32, 0.05, 0.82, 0.29], "other_optical_frequencies_cm-1": [68, 71, 82, 199, 213, 245, 248, 256, 287, 290, 318, 353, 374, 645, 733, 804, 900], "highest_polar_longitudinal_frequency_cm-1": 1018}, "structure": {"cell": {"a": 5.517, "b": 5.593, "c": 8.182}, "sites": [["Mo", "4c", 0, 0.1663, 0.25], ["O", "8g", 0.2439, 0.9768, 0.25], ["F", "8f", 0, 0.2543, 0.0318]], "relaxed_in": "r²SCAN+rVV10", "starting_structure": "a calculated one from the Alexandria database"}, "ground_state": {"method": "r²SCAN+rVV10", "program": "dft", "energy_above_hull_meV_per_atom": 0, "magnetic_order": "none"}, "notes_on_the_results": {"notes": ["Light that passes straight through the layers has indices of 1.880 and 2.055, which differ by 0.175.", "For a field straight across the layers the static permittivity is 4.45. Of the 2.75 that the ions add to the mean permittivity, 0.82 comes from the vibration at 805 cm⁻¹ (kinetic energy 87% O and 13% Mo), 0.41 from that at 306 cm⁻¹ (63% O, 22% Mo and 14% F) and 0.32 from that at 652 cm⁻¹ (75% F and 24% Mo). The lowest vibration that adds 0.1 or more is at 195 cm⁻¹ (63% F and 31% O), and adds 0.13. The polar vibrations' mean frequency, weighted by what each adds and taken over inverse squares, is 371 cm⁻¹.", "The lowest optical vibration's kinetic energy is 67% Mo, 21% O and 12% F, and the highest one's 91% O.", "The structure's symmetry forbids piezoelectricity."]}, "run_times": {"this_property": ["r²SCAN+rVV10 finite-difference Γ-point phonons with their ground state (10 atoms, 64 k-points): 20 s on 16 vCPUs (AMD EPYC).", "r²SCAN DFPT permittivity and Born charges with their ground state (10 atoms, 64 k-points, further k-points of its own for the field's response): 26 s on 4 vCPUs (AMD EPYC).", "Together these used 7.1 vCPU-minutes."]}}